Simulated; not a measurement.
{"film": "amorphous In–Sn oxide (In:Sn = 5:1)", "defect": "one added H", "series": "Added H atoms in amorphous In–Sn oxide (In:Sn = 5:1), from site to site", "method": "Plane-wave PAW DFT in our DFT code, at the one k-point (¼, ¼, ¼) and at the film's own fixed lattice. r²SCAN found the structures, with the middle of a smooth cutoff at 330 eV in the searches and then at 540 eV. HSE06, DD-PBE0 and HISS are single points at those structures, at 510 eV. DD-PBE0 has 1/ε∞ = 0.242 of exact exchange, by the film's calculated ε∞, and HISS is a double range-separated hybrid. An even number of electrons was relaxed without spin, and then tested for a lower magnetic state in r²SCAN, but in the hybrids only at saddles with a narrow gap. \"HSE06, relaxed\" is no single point, but has each structure converged again in HSE06. At each charge DFT relaxed starting structures about the site, and for a full shell that stayed there a learned potential proposed more. The lowest form at the site was taken, which needn't be the lowest in the cell. Where hops were searched, it then settled, step by step, into any lower minimum that it reaches with its electrons kept, either over less than 0.2 eV or, if that minimum is no hop away, by a way no higher than its lowest hop. Values are for the settled form unless they say otherwise. H was searched throughout one sphere, of radius 3.5 Å about an O, so its forms lie at different places. At +1 it's a hydroxyl. At −1 it was searched as H⁻ on metal, and separately as a hydroxyl beside two electrons that metals trap within 4.2 Å of the H, and a level takes the lower of those in each method unless it says otherwise. That second search mostly began by drawing two metals together as the O between them made way, or by making room for a lone pair on any Sn, Sb or Ge. It had no learned potential, hops or settling, so how fast its form arises is unknown, and charge 0 wasn't started from it. A formation energy has the Fermi level at the conduction edge, counts O from ½O₂ and H from ½H₂ at rest, and has Kumagai and Oba's correction for a charge's images. A level (q/q′) is the Fermi level at which those charges tie. Levels are counted from the same method's conduction edge in the perfect cell, with its atoms at rest, so a negative one is in the gap and a positive one in the band. That edge is at Γ, from a 2×2×2 mesh. Electrons that spread over more than a quarter of the atoms are the band's, and give no value. Atoms' shares and charges, lengths and harmonic wavenumbers are r²SCAN's. A free energy adds the ideal gas and three modes for each atom that comes or goes, and no other change in the film's vibrations or edges. To see whether the glass itself had relaxed, each full shell's form was undone, with any missing O put back in the best of up to 25 holes. A form one hop away wasn't, and may include such a gain. It's the end of one of the lowest few hops, and others may end lower. A metal counts as bonded to O and to H within 2.65 and 2.45 Å for In and 2.6 and 2.35 Å for Sn. A bond to O is broken or made if it passes that by 0.15 Å on both sides. Coordinates are in Å from the O, the vacant site, the H or the middle of two H.", "film's_making": "The film is modelled by 6 cubic and periodic cells of 155 atoms, with no surface and no hydrogen of their own. They're fully oxidised (In at +3, Sn at +4), so no cation dopes them, and they have no carriers. A learned potential cooled each from a melt, at 30 K/ps from 1,900 to 700 K, at no pressure. Its cations began mixed at random, and cells so small can't show whether they would separate. 3 more of this film's cells were dropped for beginning to crystallise. r²SCAN relaxed the cells to zero pressure, though a cube keeps a shear stress, mostly of 1 to 2 GPa, and aged them: it put a vacancy (neutral, and +2) or a proton at each O, or a hydride beside each metal atom, relaxed, undid that and relaxed again, and kept forms that were over 0.04 eV lower with no O–O or metal–metal bond. A wider search can still find lower ones. A sputtered or ALD film isn't made so, and its structure may differ.", "known_errors": "A random sample of defects was repeated, across some tens of amorphous oxides of In or Sn with various other cations. At the same structures, 34 r²SCAN levels differed in VASP by 0.03 eV, and 70 formation energies by 0.05 (root mean squares; 2 and 4% of the gap). From each method's conduction edge, 136 levels lay on average 0.53 eV higher in r²SCAN than in the RPA with G₀W₀'s edge, and 0.38 higher in HSE06 (20 and 14% of G₀W₀'s gap). DD-PBE0's and HISS's differed from the RPA's by 2 and 4% of it (root mean squares), though their gaps are 19 and 23% wider. None of those was a one-electron level, or that of a hydroxyl's own search. At 16 sites in ten oxides with other cations than In, Ga and Zn, about 50% more starts were added to r²SCAN's search for a hydroxyl at −1. Fourteen kept their energy within 0.05 eV. One came out 0.09 eV higher, and one 0.74 lower, which lowers its level by about a third of r²SCAN's gap. The following tests are of the same methods in amorphous In–Ga–Zn oxides. At 34 sites r²SCAN's search was repeated with twice the effort and another seed. Of their 60 forms, 49 kept their energy within 0.05 eV. Seven came out lower, by up to 0.4 eV (about 30% of r²SCAN's gap), and four higher, by up to 0.75. Forms in five compositions were relaxed again in cells eight times as large, in r²SCAN at the lower cutoff and with no new search. Some bare vacancies then gave their electrons to the band, and fell by 0.4 to 1.5 eV (30% of r²SCAN's gap or more), so the small cell can hold forms that a film wouldn't. They were all three neutral ones whose filled level lay within 0.3 eV of the conduction edge, three of 13 from there to 0.7, and seven of nine at +1 within 0.6, but none of 13 deeper forms. With electrons kept at the defect, 39 levels moved by 0.05 eV (root mean square; 4% of that gap), and 81 formation energies by 0.06, but 20 others, in which more than five atoms move over 0.5 Å, by 0.18 (15%). Those tests were made before the hydroxyl was searched at −1. With about twice the starts its energy stayed within 0.05 eV at 17 of 24 sites, fell at six, by up to 0.3 eV (about 25% of r²SCAN's gap), and rose at one, by 0.4. A site then also starts from the whole cell's other minima, which lowered about one in eight, by a median of 0.3 eV and up to 1.2. Others may be missed by as much. In cells eight times as large, 20 forms with two electrons trapped beside one H were relaxed again too. Five of the nine whose filled level lay over r²SCAN's conduction edge or within 0.3 eV of it gave them to the band, but none of 11 deeper ones. With their electrons kept, their levels moved by 0.05 eV (root mean square; 3% of r²SCAN's gap). With the hydroxyl, 13 r²SCAN levels differed in VASP by 0.02 eV (2% of the gap), and 11 lay on average 0.57 eV over the RPA's, HSE06's 0.36 over, DD-PBE0's 0.04 under and HISS's 0.06 over (19, 12, 1 and 2% of G₀W₀'s gap). The correction for images puts its whole charge at the H, which by a model of two point charges lowers its level by about 0.02 eV.", "lab_check": "Nothing that this method gives for defects in this film has been checked against measurements. Against six measured amorphous oxides with Sn or Mg, HSE06's gaps were on average 31% too narrow, and HISS's and DD-PBE0's 12 and 15% off (root mean squares). What follows is of the same method in oxides of In, Ga and Zn alone. We found no measured thermodynamic level or formation energy of this defect in an amorphous film, so those and their trends with composition are unchecked. r²SCAN and HSE06 make H a shallow donor in crystalline ZnO, In₂O₃ and β-Ga₂O₃, as H or muonium is observed to be, while DD-PBE0 and HISS put its (+1/−1) level 0.3 eV under β-Ga₂O₃'s conduction edge. In dense amorphous InGaZnO₄ each method makes the lowest H⁺ stabler than the lowest H⁻ up to the conduction edge, in all eight cells, and in HSE06 no neutral atom was stable at any of 58 sites, as measured carriers and muons imply. A hydroxyl beside two trapped electrons, which was searched after that check, is stabler than the cell's lowest H⁺ at the edge in one of them in DD-PBE0 and HISS, and in none in r²SCAN or HSE06. With no bar set, H⁻'s filled level there (at the 50 or so sites where it stood out from the valence band) was on average 27% shallower in HSE06 than a measured state that grows with H but may be OH's, and 3 to 6% deeper in HISS and DD-PBE0. Five of hydrogen's harmonic wavenumbers in crystalline ZnO and In₂O₃ were 5.3% from measured ones in r²SCAN (root mean square, with the stretches' anharmonicity taken out), which just misses our bar of 5%. HSE06's gap of amorphous InGaZnO₄ is 21% under measured ones, and DD-PBE0's and HISS's are 8 to 9% over.", "cell": {"atoms": "In50 Sn10 O95", "side_Å": 12.69, "film's_density_g/cm³": 6.92}, "site": "cell 3, site 132, an O that was chosen at random, apart from its cell's others", "cell's_gap_eV": {"r²SCAN": 0.88, "HSE06": 1.86, "DD-PBE0": 2.47, "HISS": 2.81, "HSE06, relaxed": 1.95}, "calculated_static_permittivity_in_the_correction": 17.0, "charges": [{"charge": "+1", "starting_structures": "58, of which 9 went to another place or bonding", "hydrogen_is": "a hydroxyl", "hydrogen": [{"nearest_O_Å": 0.971, "next_O_Å": 2.17, "between_those_O_Å": 2.91, "nearest_O's_metals": "In at 2.10 Å (5 O), In at 2.33 Å (6 O)", "Bader_charge_e": 0.58}], "from_the_chosen_site_Å": 3.27, "film's_change": {"furthest_move": "In by 0.65 Å", "move_over_0.5_Å": "1 In", "bonds_broken": "1 In–O", "bonds_made": "1 In–O"}, "atoms_within_3.5_Å_xyz": "H 0.00 0.00 0.00; O -0.56 0.16 -0.78; O 1.93 0.81 0.59; In -2.44 0.88 -0.17; O 1.37 -2.15 -0.82; In -0.48 -1.93 -1.82; O -2.11 -0.38 1.66; In 1.41 2.13 -0.98; In 1.94 -0.53 2.40; O 2.02 0.68 -2.31; In 2.99 -0.56 -0.81; O 0.49 -2.36 2.04; O -2.02 -2.59 -0.43", "H's_wavenumbers_cm⁻¹": [3647, 908, 650], "formation_energy_eV": {"r²SCAN": -1.38, "HSE06": -1.2, "DD-PBE0": -0.93, "HISS": -0.77, "HSE06, relaxed": -1.16}, "of_which_the_images'_correction_in_r²SCAN_eV": 0.08, "to_add_for_a_free_energy_eV": {"for its H, against 0.05 bar of H₂": {"250 °C": 0.56}}}, {"charge": "0", "searched_without": "any start from the hydroxyl beside trapped electrons, which with one electron may be a form too, and the lowest", "starting_structures": "2, of which 1 trapped their charge elsewhere in the film and 1 gave electrons to the conduction band", "no_form": "r²SCAN found none here, and the hybrids weren't tried."}, {"charge": "−1", "searched_as": "H⁻ on metal", "starting_structures": "45, of which 2 went to another place or bonding and 12 gave electrons to the conduction band", "hydrogen_is": "H on metal", "hydrogen": [{"nearest_O_Å": 2.559, "its_metals": "In at 1.87 Å (5 O), In at 1.94 Å (5 O)", "Bader_charge_e": -0.48}], "from_the_chosen_site_Å": 2.4, "film's_change": {"furthest_move": "O by 0.33 Å"}, "atoms_within_3.5_Å_xyz": "H 0.00 0.00 0.00; In 0.77 1.48 0.84; In -0.73 -1.77 0.32; O -1.25 1.43 1.71; O 1.56 -1.98 0.64; O -0.42 -1.95 -1.74; O -1.73 0.74 -2.05; O 0.65 2.56 -1.11; O 2.73 1.00 0.36; O -2.68 -1.01 0.71; In -2.79 1.00 0.20; In -0.04 -0.33 -2.97; O 1.19 0.29 2.81; O 2.02 0.07 -2.36; In 2.97 -0.88 -0.58; O -0.69 -1.79 2.52", "H's_wavenumbers_cm⁻¹": [1574, 804, 713], "highest_filled_Kohn–Sham_level_with_over_8%_on_H,_where_near_or_over_the_valence_edge_eV": {"r²SCAN": -0.92, "HSE06": -1.6, "DD-PBE0": -2.21, "HISS": -2.5, "HSE06, relaxed": -1.69}, "formation_energy_eV": {"r²SCAN": 1.24, "HSE06": 1.09, "DD-PBE0": 0.81, "HISS": 0.59, "HSE06, relaxed": 1.06}, "of_which_the_images'_correction_in_r²SCAN_eV": 0.08, "to_add_for_a_free_energy_eV": {"for its H, against 0.05 bar of H₂": {"100 °C": 0.31, "250 °C": 0.43}}}, {"charge": "−1", "searched_as": "a hydroxyl beside two trapped electrons", "starting_structures": "96, of which 3 went to another place or bonding, 73 gave electrons to the conduction band and 2 trapped their charge elsewhere in the film", "hydrogen_is": "a hydroxyl", "hydrogen": [{"nearest_O_Å": 1.012, "next_O_Å": 1.59, "between_those_O_Å": 2.58, "nearest_O's_metals": "In at 2.22 Å (6 O), In at 2.22 Å (5 O), In at 2.49 Å (6 O)", "Bader_charge_e": 0.6}], "trapped_electrons": {"of_the_highest_filled_level": "Sn with 4 O has 14% (and gains 0.64 e), Sn with 4 O has 12% (and gains 0.49 e)", "closest_of_those_metals": "Sn–Sn at 2.87 Å, against 3.45 in the perfect film"}, "from_the_chosen_site_Å": 3.27, "film's_change": {"furthest_move": "O by 1.07 Å", "move_over_0.5_Å": "9 O and 1 Sn", "bonds_broken": "5 In–O and 2 Sn–O", "bonds_made": "7 In–O"}, "atoms_within_3.5_Å_xyz": "H 0.00 0.00 0.00; O 0.03 0.09 1.01; O 0.12 -0.55 -1.49; O -0.23 2.24 -1.01; In 2.22 -0.14 1.24; In -0.32 2.28 1.10; Sn 0.44 -2.46 -0.66; O -2.59 0.36 -0.13; In -1.47 0.87 -1.99; In -2.03 -1.31 1.13; O 2.38 -1.60 -0.60; In 2.05 0.14 -2.09; O -1.60 -2.50 -0.61; O 2.83 1.11 -0.31", "H's_wavenumbers_cm⁻¹": [2796, 1219, 1173], "trapped_electrons'_Kohn–Sham_level_eV": {"r²SCAN": -0.51, "HSE06": -1.14, "DD-PBE0": -1.74, "HISS": -1.79, "HSE06, relaxed": -1.21}, "formation_energy_eV": {"r²SCAN": 0.3, "HSE06": 0.24, "DD-PBE0": -0.05, "HISS": -0.01, "HSE06, relaxed": 0.19}, "of_which_the_images'_correction_in_r²SCAN_eV": 0.03, "relaxed_at_+1,_in_r²SCAN_at_the_lower_cutoff": {"over_the_form_given_at_+1_eV": 0.25, "film's_furthest_atom_from_its_first_place_Å": 1.14}}], "level_(+1/−1)_from_the_conduction_edge_eV": {"r²SCAN": 0.84, "HSE06": 0.72, "DD-PBE0": 0.44, "HISS": 0.38, "HSE06, relaxed": 0.67}, "that_level_with_each_form_at_−1_eV": {"searched as H⁻ on metal": {"r²SCAN": 1.31, "HSE06": 1.14, "DD-PBE0": 0.87, "HISS": 0.68, "HSE06, relaxed": 1.11}, "searched as a hydroxyl beside two trapped electrons": {"r²SCAN": 0.84, "HSE06": 0.72, "DD-PBE0": 0.44, "HISS": 0.38, "HSE06, relaxed": 0.67}}, "stable_charge_at_the_conduction_edge,_before_any_hop": {"r²SCAN": "+1", "HSE06": "+1", "DD-PBE0": "+1", "HISS": "+1", "HSE06, relaxed": "+1"}, "those_methods_agree_on_it": true, "notes": ["In the second form at −1, the film doesn't go back once the defect is undone, but in r²SCAN stays 0.37 eV over where it began."], "note_on_the_runs": "A run of rough relaxations has up to four, with the time of all and the steps of the longest.", "run_times": ["rough r²SCAN relaxations of a search, in our DFT code, 59 runs (155 to 156 atoms): 94 to 1,816 s each on 4 vCPUs (AMD EPYC, AMD EPYC 9755, Intel Xeon).", "relaxations with a learned potential, and not DFT, 2 runs (156 atoms): 7 to 8 s each on one shared H100.", "r²SCAN relaxation and single point, in our DFT code, 5 runs (155 to 156 atoms): 197 to 283 s each on 8 vCPUs (AMD EPYC, AMD EPYC 9755).", "single points in HSE06, DD-PBE0, HISS, with the search for lower states, in our DFT code, 4 runs (155 to 156 atoms): 35 to 61 s each on one H100.", "HSE06 relaxation and single point, in our DFT code, 4 runs (155 to 156 atoms): 20 to 24 s each on one H100.", "r²SCAN force constants by finite differences, in our DFT code, 3 runs (156 atoms): 280 to 543 s each on 8 vCPUs (AMD EPYC, AMD EPYC 9755).", "the molecule H₂ in each method, in our DFT code (2 atoms): 97 s on 8 vCPUs (AMD EPYC).", "single points in r²SCAN, HSE06, DD-PBE0, HISS, with the search for lower states, in our DFT code (155 atoms): 120 s on one H100.", "single points in HSE06, with the search for lower states, in our DFT code (155 atoms): 1,050 s on 32 vCPUs (AMD EPYC 9755)."]}